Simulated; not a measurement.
{"formula": "NaYVO4F", "space_group": "C2/m", "property": "spin–orbit splittings at the band edges", "method": {"name": "r²SCAN with spin–orbit coupling", "program": "dft", "known_error": "In our tests on 11 semiconductors with no atom heavier than tellurium, r²SCAN's split-off energies were typically 5% under the measured ones (in Carrier and Wei, arXiv:cond-mat/0403409), while its gaps are usually too narrow, and its spin splittings have had only one test against measurement (Sakano et al., arXiv:1205.3005)."}, "notes": ["The bands, and so the gap, were made self-consistent with spin–orbit coupling, with no atom moved.", "The crystal has an inversion, which with time reversal keeps every level twofold, so no band's spins are split.", "Coordinates of k are in the reciprocal axes of the conventional cell.", "The remaining notes are on the crystal's structure and ground state.", "In a chromate or an alkali metal's vanadate, the gap in r²SCAN can be too wide, as four were by 15 to 23% in our tests."], "values": {"r²SCAN_gap_without_the_coupling_eV": 3.97, "r²SCAN_gap_with_the_coupling_eV": 3.97, "valence_top_at": "near k = (0.74, 0.18, 0.15)", "conduction_bottom_at": "zone-boundary point k = (0, 0, 0.5)", "valence_spin_splitting_meV": 0, "valence_spin_splitting_coefficient_α_eV_Å": 0, "conduction_spin_splitting_meV": 0, "conduction_spin_splitting_coefficient_α_eV_Å": 0}, "structure": {"cell": {"a": 9.207, "b": 7.172, "c": 6.683, "beta": 106.68}, "sites": [["Na", "4g", 0, 0.2034, 0], ["Y", "4i", 0.2131, 0, 0.6094], ["V", "4i", 0.3465, 0, 0.2215], ["O", "4i", 0.2326, 0, 0.9724], ["O", "4i", 0.4683, 0, 0.7764], ["O", "8j", 0.1974, 0.3137, 0.648], ["F", "4i", 0.02, 0, 0.3139]], "relaxed_in": "r²SCAN", "starting_structure": "a calculated one from the Open Quantum Materials Database"}, "ground_state": {"method": "r²SCAN", "program": "dft", "energy_above_hull_meV_per_atom": 37, "magnetic_order": "none"}, "notes_on_the_results": {"notes": ["Without the coupling, neither edge is a threefold level that lies clear of the other bands, so no split-off energy is given."]}, "run_times": {"this_property": ["r²SCAN+SOC single point with band energies (16 atoms, 48 k-points, with a search for the band edges over many further k-points): 7 s on 16 vCPUs (AMD EPYC)."]}}